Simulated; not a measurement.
{"formula": "K2SrUSe4", "space_group": "P2/m", "property": "magnetic ordering temperature, exchange couplings and magnons", "method": {"name": "r²SCAN+rVV10 fit to collinear orders' energies, with a classical Monte Carlo", "program": "The DFT code and UppASD 6.0.2", "known_error": "Our tests had too few crystals with such spins to give its error."}, "notes": ["These values belong to the calculated collinear order, which may well not be the real one, and another order would have others.", "The couplings are from the energies of collinear orders, with the relaxed crystal held. 16 runs were made, in cells of up to 32 atoms. The k-meshes have 20 to 48 points.", "The Curie–Weiss temperature is much rougher than an ordering temperature, and can have the wrong sign where couplings compete.", "With the same couplings, quantum spins S would have mean-field and Curie–Weiss temperatures (S + 1)/S times as large as these classical ones.", "The remaining notes are on the crystal's structure and ground state.", "A partly filled 5f shell has several states in r²SCAN, and a calculation can end in one that is up to 0.1 eV per atom above the lowest, with another gap and another ranking of the magnetic orders.", "The ground state's moments on uranium are the spins alone, without the orbital moments that spin–orbit coupling brings. The real moments on uranium, and their order, may be quite different, or they may vanish.", "r²SCAN puts the filled 5f levels of uranium too high and the empty ones too low, so the real gap may be much wider than r²SCAN's.", "r²SCAN+rVV10 can choose the wrong magnetic order, or give one to a crystal that really has none."], "caution": "Some of these results are doubtful; see the notes after them.", "structure": {"cell": {"a": 7.543, "b": 4.353, "c": 7.911, "beta": 108.2}, "sites": [["K", "1a", 0, 0, 0], ["K", "1e", 0.5, 0.5, 0], ["Sr", "1f", 0, 0.5, 0.5], ["U", "1g", 0.5, 0, 0.5], ["Se", "2m", 0.2641, 0, 0.7129], ["Se", "2n", 0.2804, 0.5, 0.2899]], "relaxed_in": "r²SCAN+rVV10", "starting_structure": "a calculated one from the Alexandria database"}, "values": {"curie_temperature_K": null}, "ground_state": {"method": "r²SCAN+rVV10", "program": "dft", "energy_above_hull_meV_per_atom": 7, "magnetic_order": "ferromagnetic", "kind_of_order_is_decided_in_this_method": false}, "notes_on_the_results": {"notes": ["Because of the f moments of U, none of the figures below is given as a value.", "They are fitted to E = −Σ J e·e over pairs of unit vectors, so a positive J favours parallel spins. There are 5 couplings, out to 8.7 Å, which take in those of longer bonds. Of the couplings, 1 is too small to tell from none, and taken as none. The fit misses the energies by 0.08 meV per spin, where those energies span 12 meV per spin. The spins are U 2.0 μB, by the orders' net moments. Spin–orbit coupling is left out, and the functional describes the f moments of U badly, so what follows may be far from the truth.", "The chief couplings in meV, each with the first atom's number of such neighbours: U–U +5.71 (2 at 4.35 Å), +0.23 (2 at 7.54 Å), −0.17 (2 at 8.71 Å), −0.07 (4 at 8.71 Å).", "All of one atom's couplings add up to: U +11.2 meV.", "In the model this order is stable against every small turn, so no spiral, canting or other order lies lower.", "In a classical Monte Carlo (UppASD) it orders at 5.6 K, against 44 K in mean field. In one direction its order has next to no stiffness, since its layers or chains are hardly coupled or since couplings cancel, and a lone layer or chain of such spins never quite orders. So the Monte Carlo's figure is only an estimate: the temperature at which the order spreads across the finite sample that was simulated, or across one of its layers. Whether and where the real crystal orders would depend on its anisotropy and on quantum fluctuations, which are left out. The Curie–Weiss temperature is +44 K for these classical spins.", "Magnons, by UppASD's linear spin-wave theory without anisotropy: their band is 24 meV wide, and some spins twist almost freely, at least in one direction, so no stiffness is given for the long waves.", "The remaining notes are on the crystal's structure and ground state.", "The magnetic order is undecided, since the lowest states are too close to rank with confidence."]}, "run_times": {"this_property": ["r²SCAN+rVV10 single point, 16 runs (spin-polarised): from 17 s (16 atoms, 48 k-points) to 61 s (32 atoms, 20 k-points) on 16 vCPUs (Intel Xeon), summing to 8.4 min.", "UppASD, classical Heisenberg Monte Carlo temperature scan with the model's ground state and spin waves (1 spin and 5 couplings per cell, supercells of some thousands of spins): 22 s on 16 vCPUs (AMD EPYC).", "Together these used 2.3 vCPU-hours."]}}